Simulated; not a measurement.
{"formula": "MgSc2F8", "space_group": "C2/m", "property": "effective masses", "method": {"name": "r²SCAN without spin–orbit coupling or phonons, as the bare bands' conductivity masses, averaged over each edge's carriers at 300 K", "program": "The DFT code and BoltzTraP2 26.3.1"}, "notes": ["A carrier's mass is the harmonic mean over directions.", "The distance to the next band is the least at one k-point, among the states within 0.1 eV of the edge.", "A density-of-states mass gives the effective density of states at 300 K, and can lie under the conductivity mass where a band isn't parabolic.", "Coordinates of k are in the reciprocal axes of the conventional cell.", "The remaining notes are on the crystal's structure and ground state.", "The gap of a halide in r²SCAN is typically 25 to 35% too narrow, by our tests."], "caution": "Some of these results are doubtful; see the notes after them.", "values": {"electron_mass_mₑ": 7.3, "electron_masses_by_direction_mₑ": {"at 4° from c": 5.2, "along b": 8.1, "at 4° from the normal to the bc plane": 11}, "electron_density_of_states_mass_mₑ": 6.5, "effective_density_of_conduction_states_at_300_K_per_cm3": 4.1e+20, "conduction_bottom_at": "zone-boundary point k = (1, 0, −0.5)", "distance_to_the_next_conduction_band_eV": 0.18, "hole_mass_mₑ": 4.0, "hole_masses_by_direction_mₑ": {"at 12° from [10−1]": 2.9, "along b": 3.6, "at 20° from [101]": 7.1}, "hole_density_of_states_mass_mₑ": 3.9, "effective_density_of_valence_states_at_300_K_per_cm3": 2e+20, "valence_top_at": "zone-boundary point k = (0, 0, 0.5)", "distance_to_the_next_valence_band_eV": 0.09}, "structure": {"cell": {"a": 8.564, "b": 6.492, "c": 4.845, "beta": 105.91}, "sites": [["Mg", "2a", 0, 0, 0], ["Sc", "4i", 0.3207, 0, 0.5758], ["F", "4i", 0.1513, 0, 0.776], ["F", "4i", 0.4321, 0, 0.2431], ["F", "8j", 0.146, 0.1954, 0.2801]], "relaxed_in": "r²SCAN", "starting_structure": "a calculated one from the Alexandria database"}, "ground_state": {"method": "r²SCAN", "program": "dft", "energy_above_hull_meV_per_atom": 30, "magnetic_order": "none"}, "notes_on_the_results": {"on_the_method": {"known_error": "We have no test on bands as narrow as its electrons' and holes', whose masses depend strongly on the functional, and whose real carriers often hop as small polarons."}}, "run_times": {"this_property": ["r²SCAN single point with band energies (11 atoms, 75 k-points, bands at 129 k-points): 15 s on 4 vCPUs (AMD EPYC).", "r²SCAN single point with band energies, 3 runs (11 atoms, 75 k-points): from 8 s (bands at 291 k-points) to 15 s (bands at 320 k-points) on 16 vCPUs (AMD EPYC), summing to 32 s.", "BoltzTraP2, band interpolation and Boltzmann transport (11 atoms, 9 bands, 380 irreducible k-points): 9 s on 4 vCPUs (AMD EPYC).", "Together these used 10 vCPU-minutes."]}}